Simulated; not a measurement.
{"formula": "C5H5NS", "space_group": "P2_1/c", "property": "Bader charges", "method": {"name": "r²SCAN+rVV10, with Bader's analysis of the density", "program": "our DFT code", "known_error": "In our tests on over 100 crystals, our DFT code's and VASP's mean charges of an element differed by 0.01 e in the median, and by about 0.3 e at most, in perchlorates, where our DFT code's match a calculation with all the electrons."}, "notes": ["Sites are numbered by element in the order of the structure's list, and are given only where an element's atoms differ by 0.05 e or more.", "A Bader charge is not an oxidation state: in a salt it's usually smaller, and in an alloy it also counts how the atoms share the space.", "Our own script averages the atoms' charges, and gives any maximum of the density on a bond between two like atoms of a non-metal or metalloid to those atoms.", "The remaining notes are on the crystal's structure and ground state.", "In a crystal of molecules, the gap in r²SCAN+rVV10 was typically 35 to 45% narrower than by G₀W₀ in our tests."], "values": {"mean_charges_e": {"C": 0.14, "H": 0.18, "N": -1.38, "S": -0.21}, "charges_of_unlike_sites_e": {"C1": 0.02, "C2": 0.45, "C3": -0.24, "C4": 0.45, "C5": 0.01, "H1": 0.09, "H2": 0.12, "H3": 0.49, "H4": 0.12, "H5": 0.08}, "mean_basin_volumes_Å3": {"C": 10.4, "H": 5.2, "N": 13.3, "S": 31.2}}, "structure": {"cell": {"a": 6.926, "b": 6.087, "c": 11.642, "beta": 90.41}, "sites": [["C", "4e", 0.1802, 0.2339, 0.3613], ["C", "4e", 0.1786, 0.1257, 0.7696], ["C", "4e", 0.2532, 0.0169, 0.3506], ["C", "4e", 0.3166, 0.1064, 0.1511], ["C", "4e", 0.3221, 0.5408, 0.7399], ["H", "4e", 0.1196, 0.2107, 0.9416], ["H", "4e", 0.1256, 0.5411, 0.2756], ["H", "4e", 0.2439, 0.0773, 0.5981], ["H", "4e", 0.3691, 0.0683, 0.0661], ["H", "4e", 0.3808, 0.7029, 0.7245], ["N", "4e", 0.2453, 0.1896, 0.6663], ["S", "4e", 0.2555, 0.6638, 0.9626]], "relaxed_in": "r²SCAN+rVV10", "starting_structure": "a measured one from the Crystallography Open Database"}, "ground_state": {"method": "r²SCAN+rVV10", "program": "our DFT code", "energy_above_hull_meV_per_atom": 183, "magnetic_order": "none"}, "notes_on_the_results": {"notes": ["The remaining notes are on the crystal's structure and ground state.", "Its volume ends 6% smaller than in the measured structure from which it began. The calculation leaves out thermal and zero-point expansion."]}, "run_times": {"this_property": ["Our DFT code, r²SCAN+rVV10 single point with Bader charges (48 atoms, 72 k-points): 41 s on 16 vCPUs (Intel Xeon)."]}}